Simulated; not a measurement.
{"property": "adsorption energy", "adsorbate": "NiCp2", "adsorbate_name": "bis(cyclopentadienyl)nickel", "adsorbate_formula": "C10H10Ni", "surface": "bare C54-TiSi₂(001)", "series": ["Adsorption of the compounds MCp2 on bare C54-TiSi₂(001), changing the central atom M", "Adsorption of NiCp2 on bare silicides and aluminides, changing the compound"], "definition": "The energy of the slab with one adsorbate, less those of the relaxed clean slab and the free adsorbate, so that a negative one means binding. It has no zero-point, thermal or spin–orbit term.", "method": "Plane-wave PAW DFT, with a dipole correction and Gaussian smearing of 0.2 eV, extrapolated to none. r²SCAN+rVV10 relaxed the slabs at a cutoff of 570 eV with a shifted 2×2 mesh, and their energies are single points with a Γ-centred 3×3 mesh. rev-vdW-DF2, vdW-DF2 and optB88-vdW each relaxed the lowest structure and its references again, with no search of its own (so a looser form may be lower in it) and with the slab scaled to its own lattice, at 510 eV (570 for vdW-DF2 and optB88-vdW). The free adsorbate is in a box, at Γ with 0.01 eV of smearing, relaxed from a conformer that the learned potential OrbMol chose. The DFT code's cutoffs are the middle of a smooth edge, and its single points have its search for lower electronic states. The slab's runs have no spin, and that with the adsorbate was tested for a magnetic state.", "slab": "The slab was cut from the bulk crystal, with 4 atomic layers. The lowest 2 are held at the bulk's places. Its cell has 32 Ti and 64 Si, and one adsorbate on one side, which is 0.64 per nm².", "search": "The learned potential PET-MAD with D3 and another learned potential proposed poses from 240 starts and 48 further moves. DFT took a few steps in 14 trials, and went on to relax 3. The search was for the whole molecule, and didn't look for its reactions, whose products may lie much lower. A further search with PET-MAD, from 80 more starts, let the molecule's ligands slip on its metal, and DFT's trials include its best whole poses. Starts were put in contact, so a barrier may lie between the gas and a structure here.", "known_errors": "This sort of face wasn't checked against measurements. On others r²SCAN+rVV10 mostly bound small adsorbates too strongly, with mean errors of 23% for atoms, radicals and CO on bare metals, 31% for other molecules there and 41% on bare conducting compounds. Against the RPA on its own structures, on Cu, Ru, Mo and TiN, r²SCAN+rVV10 bound molecules more strongly by 0.42 eV on average (44%, in 38 cases), and atoms and radicals by 0.45 eV (12%, in 17). rev-vdW-DF2 did so by 21% and 13%. In 70 random cases, two searches that were at least as thorough as this one differed by over 0.05 eV in five (by up to 1.2 eV, or about 50%), and in a sixth only one of them found a minimum with the molecule whole. So a lower structure is missed in a few per cent or more. In 25 cases, 1.3 to 2 times the area moved the energy by 0.02 eV on average (1%), and 0.19 at most. On ten metallic faces two more held layers moved CO's and O's energies by 0.06 eV on average (2%), and by 0.13 at most.", "notes": ["A ligand has slipped or loosened, so that 3 of the molecule's 10 Ni–C bonds are still near a normal length.", "This four-layer slab takes a slight (2×1) distortion, which is calculated and not a measured one.", "The energies here count from a higher, metastable form."], "doubts": ["Some of these results are doubtful; see the notes after them."], "adsorption_energy_eV": {"r²SCAN+rVV10": -3.47, "rev-vdW-DF2": -3.82, "vdW-DF2": null, "optB88-vdW": null}, "why_null": {"vdW-DF2": "The slab doesn't keep its form in that functional, where atoms of the clean one moved by up to 1.0 Å.", "optB88-vdW": "The slab doesn't keep its form in that functional, where atoms of the clean one moved by up to 1.1 Å."}, "agreement": "The 2 functionals agree on the sign. They span 0.35 eV, or 10% of r²SCAN+rVV10's value.", "in_r²SCAN+rVV10": {"geometry": {"about": "A bond here is a distance within 0.4 Å of the sum of two covalent radii, or 0.3 Å with H.", "binding": "Its Ni is bonded to 2 Si and 2 Ti of the surface; 10 of its C are each bonded to 1 Ti of the surface. Within the adsorbate 6 Ni–C bonds opened. Within the slab 2 Si–Ti bonds opened.", "bonds_to_the_surface": {"adsorbate Ni (which had bonds to 10 C) to surface Ti": {"ang": [2.62, 2.65], "bond_index_ICOBI": [0.26, 0.27]}, "adsorbate Ni (which had bonds to 10 C) to surface Si": {"ang": [2.17, 2.18], "bond_index_ICOBI": [0.43, 0.45]}, "adsorbate C (which had bonds to 2 C, 1 H and 1 Ni) to surface Ti": {"ang": [2.38, 2.39, 2.4, 2.41, 2.43, 2.46, 2.47, 2.53, 2.63, 2.69], "bond_index_ICOBI": [0.26, 0.27, 0.25, 0.23, 0.24, 0.22, 0.22, 0.21, 0.17, 0.13]}}, "height_of_its_lowest_Ni_over_the_outermost_Si_and_Ti_ang": 1.46, "its_most_changed_bonds_free_and_adsorbed_ang": {"Ni–C": [[2.168, 4.076], [2.168, 3.848], [2.168, 3.701], [2.168, 3.462]], "C–C": [[1.421, 1.406], [1.421, 1.434], [1.421, 1.41], [1.421, 1.431]]}, "largest_move_in_the_slab_but_for_H_ang": {"Ti": 0.93}, "shortest_distance_to_its_periodic_images_ang": 5.09}, "parts_of_the_energy_eV": {"straining_the_slab": 2.58, "straining_the_adsorbate": 3.8, "between_its_periodic_images_without_the_slab": 0.0, "joining_the_two_in_those_shapes": -9.85}, "rVV10's_term_within_the_whole_eV": -0.79, "bader_charges_e": {"net_on_the_adsorbate's_atoms": -1.68, "at_its_closest_bonds_before_and_after": {"adsorbate Ni (which had bonds to 10 C)": [0.83, -0.52], "surface Si": [-0.58, -0.2], "adsorbate C (which had bonds to 2 C, 1 H and 1 Ni)": [-0.12, -0.15], "surface Ti": [1.23, 1.43]}}, "dipole_of_the_free_adsorbate_debye": 0.0, "work_function_clean_and_covered_eV": [3.84, 3.46], "d_band_centre_of_the_clean_site_from_the_fermi_level_eV": {"Ti": 0.96}, "moments_muB": {"free_adsorbate": 2.0, "clean_slab": 0.0, "slab_with_the_adsorbate": 0.0, "of_which_on_the_adsorbate_by_hirshfeld": 0.0}, "other_relaxed_structures": [{"binding": "Its Ni is bonded to 2 Si and 2 Ti of the surface; 6 of its C are each bonded to 1 Ti of the surface; 1 of its H is bonded to 1 Ti of the surface. Within the adsorbate 6 Ni–C bonds opened and 1 Ni–H bond formed. Within the slab 2 Si–Si bonds opened and 2 Si–Si bonds formed.", "closest_bonds": ["adsorbate Ni (which had bonds to 10 C) to surface Ti, 2.56 Å", "adsorbate Ni (which had bonds to 10 C) to surface Si, 2.21 Å"], "energy_from_the_same_zero_eV": -3.37}, {"binding": "Its Ni is bonded to 2 Si and 2 Ti of the surface; 6 of its C are each bonded to 1 Ti of the surface; 1 of its H is bonded to 1 Ti of the surface. It has gone into one of the slab's bonds. Within the adsorbate 6 Ni–C bonds opened. Within the slab 1 Si–Si bond opened.", "energy_from_the_same_zero_eV": -3.24}], "structure": {"about": "In Å, from the slab's nearest atom, with z along the outward normal.", "cell_ang": [[12.547, 0.0, 0.0], [-1.763, 12.492, 0.0], [0.0, 0.0, 27.0]], "adsorbate": ["Ni 1.14 1.16 1.44", "C -0.75 1.69 2.78", "C 0.42 2.52 2.86", "C -0.01 3.86 2.61", "C -1.41 3.86 2.45", "C -1.87 2.52 2.50", "H -0.84 0.64 3.01", "H 1.34 2.30 3.38", "H 0.61 4.74 2.69", "H -2.04 4.73 2.41", "H -2.90 2.19 2.49", "C 3.59 -1.85 2.67", "C 2.20 -1.69 2.86", "C 1.93 -0.30 2.99", "C 3.17 0.39 2.86", "C 4.19 -0.56 2.63", "H 4.12 -2.79 2.64", "H 1.47 -2.48 2.99", "H 1.02 0.08 3.43", "H 3.34 1.46 2.95", "H 5.24 -0.35 2.56"], "nearest_atoms_of_the_slab": ["Si 0.00 0.00 0.00", "Si 2.36 2.18 -0.06", "Ti 2.74 -0.78 0.72", "Ti -0.67 2.81 0.41", "Si -1.60 5.34 -0.11", "Si 3.81 -3.10 -0.03", "Si 5.54 -1.03 -0.11", "Si 0.94 5.00 -0.12", "Si -3.64 3.48 -0.13", "Si 0.92 -2.46 -0.04", "Si -2.47 0.61 -0.13", "Si 4.85 2.20 -0.06", "Ti -4.25 5.96 -0.09", "Ti -5.26 1.30 -0.16", "Ti 6.52 -3.43 -0.11", "Si -0.22 1.50 -2.06", "Si 4.64 -5.41 -0.03", "Si 2.38 0.92 -2.15"]}}, "as_the_other_functionals_relaxed_it": {"rev-vdW-DF2": {"lattice_longer_by_percent": 0.6, "binding": "Its Ni is bonded to 2 Si and 2 Ti of the surface; 10 of its C are each bonded to 1 Ti of the surface. Within the adsorbate 6 Ni–C bonds opened.", "bond_from_its_Ni_to_Ti_ang": 2.67}}, "orbital_levels_from_the_vacuum_eV": {"about": "An empty level within 1.2 eV of the vacuum is left out.", "r²SCAN+rVV10": {"free_adsorbate": {"highest_filled": -4.05, "lowest_empty": -2.15}}}, "notes_on_the_results": {"doubts": ["In rev-vdW-DF2 an atom of the slab far from the adsorbate moved by 0.3 Å, so that value may depend on the size of the cell, and compare two forms of the slab.", "It counts as whole, but has 7 Ni–C bonds stretched by over 18%, and so has gone part of the way to a reaction."]}, "runs_below": "They are those on the slab with its adsorbate, and any that ran out of memory. The references' had like inputs, and are left out with their warnings. The first steps were stopped after six on purpose, which the DFT code can call a failure.", "run_times": ["relaxations with a learned potential, and not DFT (117 atoms): 41 s on one shared H100.", "search for poses with the learned potential PET-MAD-S 1.6.0 and D3, 2 runs (117 atoms): 954 to 1,244 s each on 16 vCPUs (Intel Xeon).", "r²SCAN+rVV10 first steps from several poses in the DFT code, 4 runs (117 atoms): 599 to 4,461 s each on 16 vCPUs (AMD EPYC, Intel Xeon).", "r²SCAN+rVV10 relaxation, 4 runs (117 atoms): 822 to 1,580 s each on 16 vCPUs (AMD EPYC, Intel Xeon).", "r²SCAN+rVV10 single point (117 atoms): 1,036 s on 32 vCPUs (Intel Xeon).", "r²SCAN+rVV10 single point, 2 runs (117 atoms): 245 to 630 s each on 16 vCPUs (AMD EPYC, Intel Xeon).", "rev-vdW-DF2 relaxation (117 atoms): 822 s on 8 vCPUs (AMD EPYC).", "rev-vdW-DF2 single point (117 atoms): 87 s on 16 vCPUs (AMD EPYC).", "vdW-DF2 relaxation (117 atoms): 2,838 s on 8 vCPUs (AMD EPYC).", "vdW-DF2 single point (117 atoms): 95 s on 16 vCPUs (AMD EPYC).", "optB88-vdW relaxation (117 atoms): 3,648 s on 8 vCPUs (Intel Xeon).", "optB88-vdW single point (117 atoms): 86 s on 16 vCPUs (AMD EPYC)."]}